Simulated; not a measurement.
{"kind": "a ferroelectric domain wall's energy and its barrier to moving", "material": "Hf₀.₅Zr₀.₅O₂ (ordered, in planes that alternate along c)", "phase": "the polar orthorhombic phase (Pca2₁), with its long axis a, its polar and spacer layers of oxygen stacked along b, and its polar axis c. Its non-polar parent is taken as the cubic fluorite", "condition": "a bulk crystal strained across its polar axis, by −2% in both directions, with c relaxed, as in a film", "wall": "180° wall on (010), with the tetragonal pattern reversed and the polar layers in register, which is locally Pbca", "domains": "B is A under the operation (a,b,−c) about a cation's site of the cubic fluorite. The tetragonal pattern is the oxygen columns' alternating shift along a.", "route": "As the wall moves, each oxygen stays within its own tetrahedron of cations. A layer at the wall can shear into the monoclinic phase, which may be lower, and isn't counted as a form of this wall.", "method": "Plane-wave PAW DFT at 0 K, with no applied field and no zero-point energy, in our DFT code, whose builds are named with the runs below. The main method is r²SCAN+rVV10, on whose forces the structures were relaxed. The periodic cell has 132 sites and two walls, and is 54 Å long. Its first two vectors are the single domain's, and its third was free, under that domain's own stress, so that the energies are enthalpies. The two domains were joined at a plane and relaxed, from 1 start. The learned potential PET-MAD then relaxed 15 shaken or shifted copies of one wall, and found no other low form that passed our tests, which bar a sheared one. The step is a climbing elastic band of 11 images, on which one wall moves by 4.94 Å to its next like place, everywhere at once. PET-MAD relaxed 4 starting paths, and DFT 2 of them, with steps that the potential proposed. The barrier counts from the wall's own form, and a band can pass a monoclinic layer that lies lower than its images show. For those starts and steps, a rough term for long-range electric fields was added to the potential. All that was done again in r²SCAN and PBEsol, each from its own relaxed crystal. The values in LDA and HSE06 are single points on the main method's structures, stretched to each one's own lattice, which tend to agree better than separate relaxations would. Our DFT code's energies are on a 4×4×1 k-mesh through Γ, where the relaxations had it shifted, at a cutoff of 540 eV (510 in HSE06). Its search for lower electronic states was on for each of those points, which were closed shells, without spin. A real wall moves far more easily, by small nuclei and with the help of heat.", "numerical_checks": "In a few early wurtzites and PbTiO₃, VASP's wall energies and barriers on the same structures lay within 3% of these. In 19 walls a search three times as wide changed no energy by over 0.1%, and lowered no barrier by over 3.4 mJ/m² (7%). In short cells of 17 wurtzites and PbTiO₃ the RPA's wall energies lay 3 to 14% over r²SCAN's, and its barriers within 9%. In AgI, CuI and CuBr its energies were 25 to 290% higher, and its barriers up to 41%. In nine fluorites its energies lay within 3%, but for the Pbca wall's, which were about 10 mJ/m² (35 to 71%) lower, and its barriers were up to 54% higher. In longer cells GaN's values moved by under 1%, and the energy and barrier of PbTiO₃'s 90° wall by 1.5 and 11%.", "series": ["The 180° wall on (010), with the tetragonal pattern reversed and the polar layers in register, which is locally Pbca, moving so that each oxygen stays within its own tetrahedron of cations, in bulk Hf₀.₅Zr₀.₅O₂ (ordered, in planes that alternate along c) that is strained across its polar axis, changing the biaxial strain"], "lab_check": "No measured wall energy, barrier or binding energy was found for HfO₂ or ZrO₂, so these values are unchecked. Of the first twelve 180° walls calculated in Hf₀.₅Zr₀.₅O₂, the main method's lowest is the one that is locally Pbca, which is the one that has been imaged (PMC8814215). That is a weak test, since earlier calculations agree. A preprint's line scans find more La at two of HfO₂'s walls than in the domains (arXiv:2603.15041), and our mark, set beforehand, was that La paired with a vacancy binds by over 0.05 eV at more than half of the walls. It does so at four of the six that were calculated, one of them by only 0.07 eV, and the other two give no binding, since the vacancy hops. That too is weak, as it tests only a sign, and our rule for telling a hop was settled after those runs.", "wall_energy_mJ_per_m2": {"r²SCAN+rVV10": -69.7, "r²SCAN": -60.6, "PBEsol": -59.7, "LDA": -64.8, "HSE06": -54.3}, "barrier_to_one_step_mJ_per_m2": {"r²SCAN+rVV10": 460.0, "r²SCAN": 447.3, "PBEsol": 414.9, "LDA": 415.6, "HSE06": 419.3}, "agreement": "The methods agree on the sign of the wall's energy, and span 22% of the largest value. The methods agree on the sign of the barrier, and span 10% of the largest value.", "frame": "The wall lies in the xy plane, with the domain A above it and B below, and a step moves it upwards, so that B grows. From the non-polar parent, A's cations are shifted against its anions towards +x, and B's towards −x, and at a 90° wall both towards +z as well. A row is a line of atoms along x.", "in_r²SCAN+rVV10": {"single_domain": {"lattice_Å": {"a": 5.146, "b": 4.938, "c": 5.132}, "tensile_stress_GPa": {"a": -10.6, "b": -10.0, "c": 0.0}, "change_of_polarisation_as_the_wall_passes_by_Berry_phases_µC_per_cm2": 120.7}, "expansion_across_the_wall_pm": -4, "offset_of_A's_cation_lattice_from_B's_along_x_and_y_pm": [-8, 0], "rows_across_the_wall": {"columns": "element, height above the wall (Å), shift along x (Å) from the middle of its four cations in the cubic parent", "rows": ["O -7.4 0.606", "O -7.4 0.608", "O -4.9 0.000", "O -4.9 -0.001", "O -2.5 0.627", "O -2.5 0.639", "O 0.0 0.016", "O 0.0 -0.015", "O 2.5 -0.639", "O 2.5 -0.627", "O 4.9 0.001", "O 4.9 0.000", "O 7.4 -0.607", "O 7.4 -0.605"]}, "bonds_and_charges": {"about": "An ion's neighbours are the counter-ions within 1.27 times the mean of its three shortest bonds.", "in_a_domain": {"O": {"least_and_most_Bader_charge": [-1.36, -1.34]}, "Hf": {"ions_by_number_of_neighbours": {"7": 2}, "shortest_mean_longest_bond_Å": [2.012, 2.126, 2.204], "least_and_most_Bader_charge": [2.72, 2.72]}, "Zr": {"ions_by_number_of_neighbours": {"7": 2}, "shortest_mean_longest_bond_Å": [2.013, 2.142, 2.218], "least_and_most_Bader_charge": [2.69, 2.69]}}, "within_2.9_Å_of_the_wall": {"O": {"least_and_most_Bader_charge": [-1.36, -1.34]}, "Hf": {"ions_by_number_of_neighbours": {"7": 2}, "shortest_mean_longest_bond_Å": [2.012, 2.125, 2.195], "least_and_most_Bader_charge": [2.72, 2.72]}, "Zr": {"ions_by_number_of_neighbours": {"7": 2}, "shortest_mean_longest_bond_Å": [2.013, 2.14, 2.212], "least_and_most_Bader_charge": [2.69, 2.69]}}, "the_same_at_the_top_of_the_step": {"Hf": {"ions_by_number_of_neighbours": {"7": 1, "8": 1}, "shortest_mean_longest_bond_Å": [2.014, 2.164, 2.501], "least_and_most_Bader_charge": [2.72, 2.75]}, "Zr": {"ions_by_number_of_neighbours": {"7": 1, "8": 1}, "shortest_mean_longest_bond_Å": [2.012, 2.175, 2.459], "least_and_most_Bader_charge": [2.68, 2.71]}, "O": {"least_and_most_Bader_charge": [-1.38, -1.32]}}}, "step": {"wall's_area_in_the_cell_Å2": 26.4, "images'_energies_meV": [0, 51, 294, 615, 758, 511, 295, 515, 758, 614, 297, 75, 0], "share_of_the_step's_dipole_by_formal_charges": [0.0, 0.04, 0.13, 0.24, 0.36, 0.49, 0.49, 0.5, 0.64, 0.76, 0.87, 0.94, 1.0], "furthest_move": "O, by 1.83 Å", "order": "The cell's 2 moving rows go one after another.", "field_that_would_tilt_every_image_below_the_start_to_first_order_MV_per_cm": 26.0}}, "in_r²SCAN": {"lattice_Å": {"a": 5.16, "b": 4.95, "c": 5.144}, "tensile_stress_GPa": {"a": -10.2, "b": -9.9, "c": 0.0}, "change_of_polarisation_as_the_wall_passes_by_Berry_phases_µC_per_cm2": 117.6}, "in_PBEsol": {"lattice_Å": {"a": 5.137, "b": 4.933, "c": 5.126}, "tensile_stress_GPa": {"a": -10.1, "b": -9.5, "c": 0.0}, "change_of_polarisation_as_the_wall_passes_by_Berry_phases_µC_per_cm2": 121.3}, "band_edges": {"about": "On the k-mesh, with the potentials lined up in the middles of the domains.", "r²SCAN+rVV10": {"gap_of_a_single_domain_eV": 4.523, "gap_of_the_cell_with_walls_eV": 4.498, "shifts_of_its_valence_and_conduction_edges_eV": [-0.01, -0.03]}, "HSE06": {"gap_of_a_single_domain_eV": 5.645, "gap_of_the_cell_with_walls_eV": 5.619, "shifts_of_its_valence_and_conduction_edges_eV": [-0.01, -0.04]}}, "structure_in_r²SCAN+rVV10": {"about": "The atoms within 5.5 Å of the plane where the domains were joined, in Å.", "cell": [[5.132, 0.0, 0.0], [0.0, 5.146, 0.0], [-0.002, 0.0, 54.248]], "atoms": ["O 1.319 1.335 -4.698", "O 3.901 1.232 -4.701", "O 1.318 3.910 -5.151", "O 3.900 3.802 -5.147", "Hf 0.046 2.744 -3.791", "Zr 2.612 -0.171 -3.783", "O 1.945 0.615 -2.047", "O 4.520 1.913 -2.074", "O 1.954 3.192 -2.867", "O 4.534 4.484 -2.843", "Hf 0.033 0.177 -1.126", "Zr 2.597 2.398 -1.132", "O 1.292 1.349 0.237", "O 3.875 1.224 0.238", "O 1.261 3.797 -0.242", "O 3.844 3.922 -0.241", "Hf -0.028 2.750 1.122", "Zr 2.539 -0.175 1.128", "O 0.603 1.912 2.839", "O 3.183 0.620 2.862", "O 0.617 4.487 2.070", "O 3.193 3.188 2.043", "Hf -0.041 0.171 3.787", "Zr 2.525 2.402 3.779", "O 1.237 1.230 5.143", "O 3.819 1.338 5.147", "O 1.236 3.805 4.697", "O 3.818 3.908 4.694"]}, "run_times": ["r²SCAN+rVV10 relaxation of the unit cell in our DFT code, with starts or steps proposed by the learned potential PET-MAD, and its Berry phases, 2 runs (12 atoms): 55 to 97 s each on 8 vCPUs (AMD EPYC).", "r²SCAN+rVV10 relaxations and elastic bands of a clean wall in our DFT code, with starts or steps proposed by the learned potential PET-MAD and a rough term for long-range fields, 2 runs (132 atoms): 7,065 to 10,461 s each on 16 vCPUs (AMD EPYC).", "r²SCAN+rVV10 single points in our DFT code, with a search for lower electronic states (132 atoms): 1,033 s on 16 vCPUs (Intel Xeon).", "LDA relaxation of the unit cell in our DFT code, with starts or steps proposed by the learned potential PET-MAD, and its Berry phases, 2 runs (12 atoms): 55 to 111 s each on 8 vCPUs (AMD EPYC).", "LDA single points in our DFT code, with a search for lower electronic states (132 atoms): 177 s on 16 vCPUs (AMD EPYC).", "HSE06 relaxation of the unit cell in our DFT code, with starts or steps proposed by the learned potential PET-MAD, 2 runs (12 atoms): 60 to 75 s each on 8 vCPUs (AMD EPYC).", "HSE06 single points in our DFT code, with a search for lower electronic states (132 atoms): 142 s on one H100.", "r²SCAN relaxation of the unit cell in our DFT code, with starts or steps proposed by the learned potential PET-MAD, and its Berry phases, 2 runs (12 atoms): 61 to 68 s each on 8 vCPUs (AMD EPYC).", "r²SCAN relaxations and elastic bands of a clean wall in our DFT code, with starts or steps proposed by the learned potential PET-MAD and a rough term for long-range fields, 2 runs (132 atoms): 14,575 to 15,930 s each on 16 vCPUs (AMD EPYC, Intel Xeon).", "r²SCAN single points in our DFT code, with a search for lower electronic states (132 atoms): 891 s on 16 vCPUs (Intel Xeon).", "PBEsol relaxation of the unit cell in our DFT code, with starts or steps proposed by the learned potential PET-MAD, and its Berry phases, 2 runs (12 atoms): 62 to 100 s each on 8 vCPUs (AMD EPYC).", "PBEsol relaxations and elastic bands of a clean wall in our DFT code, with starts or steps proposed by the learned potential PET-MAD and a rough term for long-range fields, 2 runs (132 atoms): 6,929 to 16,919 s each on 16 vCPUs (AMD EPYC).", "PBEsol single points in our DFT code, with a search for lower electronic states (132 atoms): 265 s on 16 vCPUs (AMD EPYC)."]}